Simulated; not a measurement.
{"formula": "Zr5Si2Te", "space_group": "I4/mcm", "property": "surface energy and work function", "of": {"face": "(1 1 0)", "terminations": ["Zr2Te2, with 2 Zr at 0.85 Å beneath it as cut", "2 Zr, with Si at 0.36 Å beneath it as cut"]}, "method": {"name": "r²SCAN on a slab", "program": "dft", "known_error": "In our r²SCAN tests, work functions were 0.2 eV too low on average and up to 0.7 (37 faces of 16 crystals), and five elements' mean surface energies within 21% of measurement; compounds' are untested."}, "notes": ["The surface stress is rough: in our test on one face of a metal, it went from 0.8 to 1.9 N/m with the mesh and the thickness.", "The cut breaks 27.9 Zr–Zr (3.20 to 3.72 Å), 12.4 Zr–Si (2.75 to 2.76 Å) and 12.4 Zr–Te (2.98 Å) bonds per nm², for the two new faces together.", "The slab's two sides differ, so its energy and stress are their means, and any pair of numbers is in the order of the terminations.", "The slab is bare and stoichiometric. A learned potential (PET-OMat) chose its cut and starting positions, from which r²SCAN relaxed it, with its middle held. A reconstruction may have been missed, and no other thickness was tried.", "The values leave out spin–orbit coupling."], "structure": {"cell": {"a": 7.035, "c": 12.981}, "sites": [["Zr", "4c", 0, 0, 0], ["Zr", "16l", 0.1649, 0.6649, 0.141], ["Si", "8h", 0.3712, 0.8712, 0], ["Te", "4a", 0, 0, 0.25]], "relaxed_in": "r²SCAN", "starting_structure": "a guess, made by putting other elements into another crystal's structure, and relaxing or resizing it with learned potentials", "slab": {"atoms": 48, "thickness_A": 14.9, "surface_cell": {"a": 8.18, "b": 8.18, "gamma": 105.1}}}, "values": {"mean_surface_energy_J_per_m2": 1.93, "work_function_eV": [3.16, 3.26], "mean_tensile_surface_stress_averaged_over_directions_N_per_m": 2.3, "outer_atoms_move_out_from_slab_middle_A": [{"Te": 0.07, "Zr": -0.08}, {"Zr": -0.36}]}, "ground_state": {"method": "r²SCAN", "program": "dft", "energy_above_hull_meV_per_atom": 0, "magnetic_order": "none"}, "notes_on_the_results": {"notes": ["Another cut of this face gives 1.93 J/m², as the mean of its two sides."]}, "run_times": {"this_property": ["The learned potential PET-OMat, first guess at the structure, which DFT may not use (16 atoms): 11 s on 4 vCPUs (Intel Xeon).", "The learned potential PET-OMat, screening and relaxations of candidate slabs, 3 runs (at most 112 atoms): from 50 s (1 face) to 2.9 min (13 faces) on 16 vCPUs, summing to 4.7 min.", "r²SCAN relaxation in a fixed cell, 7 runs (cell with vacuum): from 86 s (32 atoms, 36 k-points, 5 steps) to 8.7 min (96 atoms, 15 k-points, 6 steps) on 16 vCPUs (Intel Xeon), summing to 22 min.", "r²SCAN single point, 13 runs: from 35 s (16 atoms, 686 k-points) to 8.6 min (96 atoms, 28 k-points, cell with vacuum) on 16 vCPUs (Intel Xeon), summing to 31 min.", "Together these used 15 vCPU-hours.", "These runs were for 7 cuts of its faces together."]}}